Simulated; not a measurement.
{"material": "GdB₂ on 6H-SiC(0001)", "family": "contacts to silicon carbide", "design": {"semiconductor": "6H-SiC", "face": "(0001)", "contact": "GdB2"}, "name": "GdB₂ on 6H-SiC(0001)", "semiconductor": "6H-SiC", "semiconductor_face": "(0001)", "contact": "GdB2", "contact_structure": "relaxed from COD 1510702", "contact_space_group": "P6/mmm", "spin": "none, so any magnetic order is left out", "terminating_element": null, "segregated_element": null, "method": "Periodic cells of alternating semiconductor and contact, each with two interfaces and its own orientation of the contact, which takes the strain. The learned potential PET-MAD chose each cell's endings and arrangement. Our DFT code then relaxed all but the semiconductor's middle in r²SCAN (PAW, 480 eV). A barrier joins r²SCAN's Fermi level to the bulk's HSE06 band edges through the electrostatic potential in that middle, with spin–orbit coupling in the valence edge. It is the named face's, and the interface energy is the mean of that face's and the opposite one's. The interface energy is against the bulk semiconductor and the strained contact, whose strain energy is the learned potential's, at the chemical potentials given, which are in the middle of any range that is left free, and against the pure element for any added atoms. That with no reservoir has each cell at the potentials that favour it least, of those that the two crystals allow. A relaxation has settled once its forces are under 0.12 eV/Å and the next step promises under 0.03 eV, or once they are under 0.35 eV/Å and two steps have gained under 0.03 eV.", "check_against_measurements": {"summary": "This method failed its comparison with measurements on such contacts. Against 8 published barriers of cleanly laid or reacted contacts on bare 6H-SiC, it was 0.39 eV off (root mean square), and 0.18 eV too high on average. Seven more, on oxygen-covered 3C-SiC, were 0.71 eV too low. Over all 15, the difference between two contacts was 0.51 eV off, which is worse than the 0.41 eV of predicting none, and had the right sign in only 12 of 23 pairs that differ by 0.2 eV or more. Most compounds, and interface energies, are unchecked. The calculated gaps are 0.11 to 0.14 eV under the measured ones in Hara's thesis (Kyoto University). So these values are this method's, and aren't known to be a real contact's.", "properties": {}}, "known_limit": "Where our DFT code holds a lanthanide's 4f shell in the core, it uses pslibrary's PAW files with an added f projector. That projector was set by agreement with VASP, so a repeat in VASP isn't wholly independent.", "notes": ["on this polar face the barrier is rough, as the potential's slope in the semiconductor's middle is followed in a straight line to the face", "the 4f electrons of Gd are held in the core, as for a trivalent atom", "every interface is clean and at 0 K; the search lets the outer 3 to 4 Å of each crystal mix, which for a reactive metal can take up most or all of the contact, as that may be only 11 Å thick", "the search is short and can miss the lowest arrangement, and the barriers have no image lowering or band bending", "the k-mesh is shifted to leave out the zone's centre, so states at a band's very edge aren't sampled; a negative barrier means that the Fermi level lies in the band, and its size is rough", "VASP supplied the band edges' small steps from the k-mesh to the true extrema, and the spin–orbit shift", "the learned potential was given Y in place of Gd", "the search could add or remove outer atoms, so the element that meets the contact needn't be the one that usually ends this face"], "electron_barrier_eV": 1.12, "hole_barrier_eV": 1.79, "hse06_band_gap_eV": 2.91, "interface_energy_J_per_m2": 1.53, "interface_energy_with_no_reservoir_J_per_m2": 2.06, "values_are": "means over the cells", "cells_without_a_result": 0, "barrier_standard_error_eV": 0.22, "barrier_standard_error_is": "from these cells' scatter", "chemical_potentials_against_the_elements_eV": {"Si": -0.36, "C": -0.36, "Gd": -0.86, "B": -0.43}, "cells": [{"contact_face": "(10-10)", "contact_strains_percent": [3.8, -3.3], "area_angstrom2": 65.6, "formula": "C73B43Gd26Si72", "electron_barrier_eV": 0.89, "hole_barrier_eV": 2.02, "interface_energy_J_per_m2": 1.44, "rough_electron_barrier_at_the_opposite_face_eV": 1.69, "k_mesh": [6, 2, 1], "largest_force_eV_per_angstrom": 0.117, "relaxation_settled": true, "thickest_mixed_layer_angstrom": 0.3, "contact_atoms": 69, "contact_atoms_over_3.6_angstrom_from_the_semiconductors": 52, "structure_from_the_learned_potential": {"lattice_angstrom": [[0.0, 5.329, 0.0], [-12.307, 0.0, 0.0], [-1.685, 1.196, 37.221]], "species": ["Gd", "Gd", "Gd", "Gd", "Gd", "B", "B", "B", "B", "B", "B", "B", "B", "B", "B", "Gd", "Gd", "Gd", "Gd", "Gd", "Gd", "C", "C", "C", "C", "C", "C", "C", "C", "Si", "Si", "Si", "Si", "Si", "Si", "Si", "Si", "C", "C", "C", "C", "C", "C", "C", "C", "Si", "Si", "Si", "Si", "Si", "Si", "Si", "Si", "C", "C", "C", "C", "C", "C", "C", "C", "Si", "Si", "Si", "Si", "Si", "Si", "Si", "Si", "C", "C", "C", "C", "C", "C", "C", "C", "Si", "Si", "Si", "Si", "Si", "Si", "Si", "Si", "C", "C", "C", "C", "C", "C", "C", "C", "Si", "Si", "Si", "Si", "Si", "Si", "Si", "Si", "C", "C", "C", "C", "C", "C", "C", "C", "Si", "Si", "Si", "Si", "Si", "Si", "Si", "Si", "C", "C", "C", "C", "C", "C", "C", "C", "Si", "Si", "Si", "Si", "Si", "Si", "Si", "Si", "C", "C", "C", "C", "C", "C", "C", "C", "Si", "Si", "Si", "Si", "Si", "Si", "Si", "Si", "C", "C", "C", "C", "C", "C", "C", "C", "Si", "Si", "Si", "Si", "Si", "Si", "Si", "Si", "B", "B", "C", "B", "Gd", "Gd", "Gd", "Gd", "Gd", "B", "B", "B", "B", "B", "B", "B", "B", "B", "B", "Gd", "Gd", "Gd", "Gd", "Gd", "B", "B", "B", "B", "B", "B", "B", "B", "B", "B", "Gd", "Gd", "Gd", "Gd", "Gd", "B", "B", "B", "B", "B", "B", "B", "B", "B", "B"], "cartesian_positions_angstrom": [[-2.811, 3.955, -15.627], [-0.373, 0.853, -15.609], [-5.257, 1.766, -15.607], [-10.222, 3.027, -15.574], [-7.736, 5.045, -15.538], [-7.732, 2.403, -14.818], [-10.24, 0.331, -14.781], [-5.223, 4.452, -14.756], [-0.401, 3.51, -14.687], [-2.798, 1.283, -14.665], [-6.411, 3.405, -14.01], [-9.005, 1.39, -14.016], [-4.013, 0.195, -13.923], [-11.499, 4.585, -13.916], [-1.62, 2.406, -13.886], [-1.684, 5.03, -12.545], [-4.014, 2.562, -12.487], [-11.685, 2.39, -12.425], [-5.988, 5.288, -12.292], [-9.71, 5.162, -12.245], [-7.829, 2.586, -12.202], [-6.131, 3.584, -10.453], [-7.694, 0.896, -10.448], [-3.042, 3.552, -10.435], [-4.599, 0.923, -10.437], [-9.265, 3.548, -10.411], [-0.026, 3.512, -10.381], [-10.801, 0.881, -10.383], [-1.521, 0.84, -10.372], [-4.553, 4.459, -9.808], [-3.032, 1.759, -9.794], [-6.111, 1.809, -9.786], [-7.693, 4.464, -9.779], [-9.276, 1.774, -9.756], [-1.533, 4.397, -9.734], [-10.837, 4.413, -9.734], [-0.042, 1.731, -9.719], [-4.614, 4.451, -7.898], [-6.157, 1.786, -7.893], [-7.692, 4.443, -7.89], [-3.077, 1.78, -7.878], [-9.229, 1.773, -7.872], [-10.773, 4.435, -7.851], [-1.542, 4.431, -7.838], [-12.31, 1.768, -7.832], [-4.611, 2.673, -7.259], [-6.148, 0.006, -7.262], [-3.079, 0.005, -7.242], [-7.69, 2.667, -7.251], [-9.231, -0.004, -7.24], [-1.546, 2.658, -7.221], [-10.771, 2.657, -7.224], [-0.008, 5.321, -7.214], [-9.229, -0.001, -5.347], [-10.766, 2.662, -5.336], [-6.154, 5.332, -5.359], [-7.692, 2.666, -5.354], [-3.081, 5.33, -5.344], [-4.617, 2.668, -5.356], [-0.002, -0.004, -5.328], [-1.543, 2.661, -5.331], [-10.768, 4.44, -4.716], [-0.002, 1.775, -4.715], [-7.689, 4.442, -4.725], [-9.227, 1.776, -4.72], [-4.618, 4.442, -4.725], [-6.152, 1.779, -4.728], [-1.544, 4.439, -4.717], [-3.082, 1.776, -4.72], [-10.768, 4.441, -2.831], [0.0, 1.776, -2.831], [-7.692, 4.441, -2.831], [-9.23, 1.776, -2.831], [-4.615, 4.441, -2.831], [-6.153, 1.776, -2.831], [-1.538, 4.441, -2.831], [-3.077, 1.776, -2.831], [0.0, 3.553, -2.204], [-1.538, 0.888, -2.204], [-9.23, 3.553, -2.204], [-10.768, 0.888, -2.204], [-6.153, 3.553, -2.204], [-7.692, 0.888, -2.204], [-3.077, 3.553, -2.204], [-4.615, 0.888, -2.204], [0.0, 3.553, -0.317], [-1.538, 0.888, -0.317], [-9.23, 3.553, -0.317], [-10.768, 0.888, -0.317], [-6.153, 3.553, -0.317], [-7.692, 0.888, -0.317], [-3.077, 3.553, -0.317], [-4.615, 0.888, -0.317], [-9.23, 0.0, 0.314], [-10.768, 2.664, 0.314], [-6.153, 5.329, 0.314], [-7.692, 2.664, 0.314], [-3.077, 5.329, 0.314], [-4.615, 2.664, 0.314], [0.0, 0.0, 0.314], [-1.538, 2.664, 0.314], [-9.23, 0.0, 2.206], [-10.768, 2.664, 2.206], [-6.153, 5.329, 2.206], [-7.692, 2.664, 2.206], [-3.077, 5.329, 2.206], [-4.615, 2.664, 2.206], [0.0, 0.0, 2.206], [-1.538, 2.664, 2.206], [0.0, 3.553, 2.831], [-1.538, 0.888, 2.831], [-9.23, 3.553, 2.831], [-10.768, 0.888, 2.831], [-6.153, 3.553, 2.831], [-7.692, 0.888, 2.831], [-3.077, 3.553, 2.831], [-4.615, 0.888, 2.831], [-0.006, 3.562, 4.713], [-1.549, 0.886, 4.709], [-9.22, 3.552, 4.725], [-10.763, 0.901, 4.708], [-6.151, 3.545, 4.747], [-7.68, 0.871, 4.727], [-3.082, 3.557, 4.732], [-4.618, 0.893, 4.736], [-10.765, 4.456, 5.31], [-0.015, 1.776, 5.304], [-7.684, 4.428, 5.38], [-9.206, 1.768, 5.332], [-4.618, 4.452, 5.368], [-6.162, 1.765, 5.378], [-1.547, 4.446, 5.347], [-3.075, 1.779, 5.349], [-0.02, 1.776, 7.172], [-10.769, 4.459, 7.18], [-9.198, 1.758, 7.221], [-3.062, 1.792, 7.247], [-1.547, 4.459, 7.256], [-4.616, 4.463, 7.278], [-6.173, 1.755, 7.297], [-7.689, 4.417, 7.312], [-10.768, 2.657, 7.685], [-4.62, 2.666, 7.838], [-12.302, 0.015, 7.822], [-9.24, 5.317, 7.864], [-1.517, 2.683, 7.864], [-3.074, 0.036, 7.908], [-7.696, 2.645, 7.966], [-6.161, 5.311, 7.97], [-10.783, 2.633, 9.48], [-4.615, 2.673, 9.676], [-12.282, 0.021, 9.739], [-9.301, 5.304, 9.794], [-1.466, 2.724, 9.803], [-3.057, 0.092, 9.86], [-6.173, 5.282, 9.935], [-7.732, 2.639, 9.978], [-10.816, 4.274, 10.243], [-9.403, 1.787, 10.353], [-12.174, 1.794, 10.347], [-4.531, 4.373, 10.4], [-3.075, 1.974, 10.411], [-1.493, 4.523, 10.44], [-6.048, 1.768, 10.555], [-7.811, 4.482, 10.596], [-10.697, 2.513, 12.081], [-3.827, 2.916, 12.401], [-8.139, 4.724, 12.411], [-5.329, 1.929, 12.491], [-3.016, 0.345, 12.724], [-8.084, 2.124, 12.874], [-0.923, 2.935, 12.873], [-10.569, 5.219, 12.883], [-5.841, 4.534, 12.934], [-10.659, 2.541, 13.878], [-8.192, 4.716, 13.992], [-3.342, 3.463, 14.073], [-5.685, 1.555, 14.129], [-0.817, 0.352, 14.145], [-11.909, 1.413, 14.864], [-9.418, 3.624, 14.872], [-2.007, 4.551, 14.906], [-6.953, 0.476, 14.97], [-4.51, 2.552, 15.078], [-4.482, 5.194, 15.874], [-2.056, 1.937, 15.842], [-9.436, 0.969, 15.826], [-6.958, 3.096, 15.884], [-11.874, 4.098, 15.824], [-4.498, 2.53, 16.886], [-2.029, 4.611, 16.837], [-9.429, 3.604, 16.798], [-6.972, 0.422, 16.836], [-11.886, 1.454, 16.822], [-5.738, 1.466, 17.793], [-3.262, 3.578, 17.788], [-10.66, 2.532, 17.743], [-8.201, 4.67, 17.754], [-0.805, 0.38, 17.745], [-5.734, 4.12, 18.729], [-3.268, 0.922, 18.724], [-10.653, 5.204, 18.724], [-8.205, 1.995, 18.732], [-0.804, 3.063, 18.719], [-5.727, 1.445, 19.677], [-3.266, 3.586, 19.683], [-10.665, 2.538, 19.667], [-8.19, 4.653, 19.664], [-0.82, 0.398, 19.67], [-6.956, 0.364, 20.581], [-4.497, 2.508, 20.586], [-11.902, 1.493, 20.592], [-9.424, 3.593, 20.592], [-2.048, 4.671, 20.587]]}, "structure_relaxed_in_r2scan": {"lattice_angstrom": [[0.0, 5.329, 0.0], [-12.307, 0.0, 0.0], [-1.686, 1.268, 37.314]], "species": ["Gd", "Gd", "Gd", "Gd", "Gd", "B", "B", "B", "B", "B", "B", "B", "B", "B", "B", "Gd", "Gd", "Gd", "Gd", "Gd", "Gd", "C", "C", "C", "C", "C", "C", "C", "C", "Si", "Si", "Si", "Si", "Si", "Si", "Si", "Si", "C", "C", "C", "C", "C", "C", "C", "C", "Si", "Si", "Si", "Si", "Si", "Si", "Si", "Si", "C", "C", "C", "C", "C", "C", "C", "C", "Si", "Si", "Si", "Si", "Si", "Si", "Si", "Si", "C", "C", "C", "C", "C", "C", "C", "C", "Si", "Si", "Si", "Si", "Si", "Si", "Si", "Si", "C", "C", "C", "C", "C", "C", "C", "C", "Si", "Si", "Si", "Si", "Si", "Si", "Si", "Si", "C", "C", "C", "C", "C", "C", "C", "C", "Si", "Si", "Si", "Si", "Si", "Si", "Si", "Si", "C", "C", "C", "C", "C", "C", "C", "C", "Si", "Si", "Si", "Si", "Si", "Si", "Si", "Si", "C", "C", "C", "C", "C", "C", "C", "C", "Si", "Si", "Si", "Si", "Si", "Si", "Si", "Si", "C", "C", "C", "C", "C", "C", "C", "C", "Si", "Si", "Si", "Si", "Si", "Si", "Si", "Si", "B", "B", "C", "B", "Gd", "Gd", "Gd", "Gd", "Gd", "B", "B", "B", "B", "B", "B", "B", "B", "B", "B", "Gd", "Gd", "Gd", "Gd", "Gd", "B", "B", "B", "B", "B", "B", "B", "B", "B", "B", "Gd", "Gd", "Gd", "Gd", "Gd", "B", "B", "B", "B", "B", "B", "B", "B", "B", "B"], "cartesian_positions_angstrom": [[-2.839, 3.89, -15.687], [-0.398, 0.77, -15.663], [-5.273, 1.731, -15.672], [-10.23, 2.922, -15.624], [-7.75, 5.003, -15.605], [-7.732, 2.352, -14.877], [-10.254, 0.243, -14.866], [-5.249, 4.421, -14.809], [-0.411, 3.418, -14.798], [-2.826, 1.23, -14.694], [-6.445, 3.369, -14.092], [-9.008, 1.304, -14.087], [-4.013, 0.142, -14.007], [-11.522, 4.499, -14.017], [-1.654, 2.34, -13.978], [-1.677, 4.951, -12.544], [-4.04, 2.53, -12.476], [-11.772, 2.311, -12.462], [-6.026, 5.252, -12.31], [-9.787, 5.103, -12.286], [-7.897, 2.541, -12.233], [-6.127, 3.576, -10.454], [-7.684, 0.885, -10.439], [-3.036, 3.575, -10.438], [-4.596, 0.93, -10.443], [-9.243, 3.555, -10.387], [-0.022, 3.537, -10.393], [-10.796, 0.895, -10.379], [-1.512, 0.869, -10.391], [-4.552, 4.469, -9.808], [-3.023, 1.776, -9.798], [-6.113, 1.807, -9.784], [-7.687, 4.455, -9.77], [-9.27, 1.771, -9.752], [-1.524, 4.423, -9.731], [-10.832, 4.422, -9.732], [-0.037, 1.755, -9.719], [-4.607, 4.459, -7.894], [-6.15, 1.793, -7.885], [-7.682, 4.45, -7.876], [-3.07, 1.791, -7.881], [-9.222, 1.781, -7.862], [-10.767, 4.446, -7.847], [-1.535, 4.447, -7.841], [-12.303, 1.783, -7.834], [-4.605, 2.681, -7.26], [-6.141, 0.013, -7.257], [-3.074, 0.016, -7.246], [-7.683, 2.673, -7.246], [-9.224, 0.004, -7.239], [-1.54, 2.672, -7.227], [-10.766, 2.668, -7.227], [-0.001, 5.335, -7.219], [-9.225, 0.004, -5.343], [-10.763, 2.668, -5.335], [-6.15, 5.337, -5.354], [-7.688, 2.671, -5.348], [-3.077, 5.337, -5.345], [-4.613, 2.674, -5.354], [0.003, 0.003, -5.33], [-1.539, 2.668, -5.334], [-10.764, 4.444, -4.718], [0.001, 1.78, -4.717], [-7.686, 4.446, -4.724], [-9.225, 1.781, -4.72], [-4.614, 4.447, -4.726], [-6.149, 1.783, -4.727], [-1.54, 4.445, -4.719], [-3.078, 1.782, -4.722], [-10.768, 4.441, -2.831], [0.0, 1.776, -2.831], [-7.692, 4.441, -2.831], [-9.23, 1.776, -2.831], [-4.615, 4.441, -2.831], [-6.153, 1.776, -2.831], [-1.538, 4.441, -2.831], [-3.077, 1.776, -2.831], [0.0, 3.553, -2.204], [-1.538, 0.888, -2.204], [-9.23, 3.553, -2.204], [-10.768, 0.888, -2.204], [-6.153, 3.553, -2.204], [-7.692, 0.888, -2.204], [-3.077, 3.553, -2.204], [-4.615, 0.888, -2.204], [0.0, 3.553, -0.317], [-1.538, 0.888, -0.317], [-9.23, 3.553, -0.317], [-10.768, 0.888, -0.317], [-6.153, 3.553, -0.317], [-7.692, 0.888, -0.317], [-3.077, 3.553, -0.317], [-4.615, 0.888, -0.317], [-9.23, 0.0, 0.314], [-10.768, 2.664, 0.314], [-6.153, 5.329, 0.314], [-7.692, 2.664, 0.314], [-3.077, 5.329, 0.314], [-4.615, 2.664, 0.314], [0.0, 0.0, 0.314], [-1.538, 2.664, 0.314], [-9.23, 0.0, 2.206], [-10.768, 2.664, 2.206], [-6.153, 5.329, 2.206], [-7.692, 2.664, 2.206], [-3.077, 5.329, 2.206], [-4.615, 2.664, 2.206], [0.0, 0.0, 2.206], [-1.538, 2.664, 2.206], [0.0, 3.553, 2.831], [-1.538, 0.888, 2.831], [-9.23, 3.553, 2.831], [-10.768, 0.888, 2.831], [-6.153, 3.553, 2.831], [-7.692, 0.888, 2.831], [-3.077, 3.553, 2.831], [-4.615, 0.888, 2.831], [-0.002, 3.558, 4.713], [-1.544, 0.883, 4.707], [-9.218, 3.549, 4.723], [-10.759, 0.898, 4.706], [-6.146, 3.542, 4.745], [-7.678, 0.869, 4.724], [-3.079, 3.556, 4.73], [-4.614, 0.892, 4.735], [-10.763, 4.452, 5.311], [-0.01, 1.772, 5.306], [-7.68, 4.424, 5.375], [-9.202, 1.765, 5.332], [-4.612, 4.451, 5.367], [-6.158, 1.762, 5.377], [-1.542, 4.443, 5.348], [-3.068, 1.778, 5.348], [-0.011, 1.769, 7.17], [-10.763, 4.452, 7.176], [-9.194, 1.752, 7.215], [-3.054, 1.788, 7.24], [-1.537, 4.452, 7.255], [-4.607, 4.458, 7.271], [-6.163, 1.752, 7.296], [-7.684, 4.414, 7.3], [-10.762, 2.65, 7.69], [-4.607, 2.663, 7.838], [-12.292, 0.01, 7.835], [-9.237, 5.31, 7.863], [-1.505, 2.676, 7.872], [-3.063, 0.034, 7.907], [-7.692, 2.643, 7.96], [-6.154, 5.302, 7.962], [-10.77, 2.628, 9.477], [-4.602, 2.677, 9.67], [-12.264, 0.01, 9.744], [-9.285, 5.297, 9.778], [-1.453, 2.708, 9.801], [-3.043, 0.093, 9.845], [-6.16, 5.284, 9.928], [-7.717, 2.635, 9.968], [-10.802, 4.264, 10.266], [-9.396, 1.772, 10.339], [-12.152, 1.786, 10.36], [-4.517, 4.387, 10.396], [-3.059, 1.966, 10.412], [-1.482, 4.509, 10.448], [-6.032, 1.766, 10.541], [-7.806, 4.48, 10.59], [-10.745, 2.53, 12.092], [-3.814, 2.939, 12.381], [-8.15, 4.695, 12.419], [-5.328, 1.928, 12.473], [-2.996, 0.338, 12.736], [-8.115, 2.143, 12.869], [-0.954, 2.952, 12.906], [-10.652, 5.226, 12.901], [-5.822, 4.553, 12.926], [-10.672, 2.559, 13.89], [-8.216, 4.723, 13.992], [-3.388, 3.448, 14.083], [-5.695, 1.573, 14.122], [-0.839, 0.355, 14.172], [-11.941, 1.431, 14.927], [-9.448, 3.626, 14.863], [-2.036, 4.57, 14.97], [-6.982, 0.48, 14.964], [-4.553, 2.559, 15.095], [-4.518, 5.19, 15.9], [-2.076, 1.947, 15.872], [-9.457, 0.969, 15.839], [-7.001, 3.116, 15.91], [-11.878, 4.088, 15.838], [-4.531, 2.546, 16.907], [-2.052, 4.617, 16.862], [-9.451, 3.608, 16.835], [-6.999, 0.44, 16.866], [-11.896, 1.461, 16.846], [-5.766, 1.471, 17.802], [-3.286, 3.579, 17.801], [-10.676, 2.539, 17.774], [-8.217, 4.688, 17.775], [-0.826, 0.382, 17.769], [-5.754, 4.134, 18.762], [-3.286, 0.926, 18.744], [-10.677, 5.192, 18.767], [-8.23, 2.007, 18.763], [-0.823, 3.059, 18.75], [-5.75, 1.459, 19.704], [-3.283, 3.592, 19.715], [-10.681, 2.537, 19.697], [-8.209, 4.664, 19.69], [-0.837, 0.402, 19.691], [-6.972, 0.389, 20.594], [-4.52, 2.515, 20.569], [-11.914, 1.486, 20.612], [-9.438, 3.612, 20.617], [-2.072, 4.664, 20.604]]}}, {"contact_face": "(0001)", "contact_strains_percent": [5.3, 5.3], "area_angstrom2": 73.8, "formula": "C81B42Gd28Si81", "electron_barrier_eV": 1.57, "hole_barrier_eV": 1.34, "interface_energy_J_per_m2": 1.36, "rough_electron_barrier_at_the_opposite_face_eV": 2.03, "k_mesh": [4, 4, 1], "largest_force_eV_per_angstrom": 0.072, "relaxation_settled": true, "thickest_mixed_layer_angstrom": 0.0, "contact_atoms": 70, "contact_atoms_over_3.6_angstrom_from_the_semiconductors": 56, "structure_from_the_learned_potential": {"lattice_angstrom": [[9.23, 0.0, 0.0], [-4.615, 7.993, 0.0], [-1.003, 0.076, 36.832]], "species": ["B", "B", "B", "B", "B", "B", "B", "B", "B", "B", "B", "B", "B", "B", "Gd", "Gd", "Gd", "Gd", "Gd", "Gd", "Gd", "C", "C", "C", "C", "C", "C", "C", "C", "C", "Si", "Si", "Si", "Si", "Si", "Si", "Si", "Si", "Si", "C", "C", "C", "C", "C", "C", "C", "C", "C", "Si", "Si", "Si", "Si", "Si", "Si", "Si", "Si", "Si", "C", "C", "C", "C", "C", "C", "C", "C", "C", "Si", "Si", "Si", "Si", "Si", "Si", "Si", "Si", "Si", "C", "C", "C", "C", "C", "C", "C", "C", "C", "Si", "Si", "Si", "Si", "Si", "Si", "Si", "Si", "Si", "C", "C", "C", "C", "C", "C", "C", "C", "C", "Si", "Si", "Si", "Si", "Si", "Si", "Si", "Si", "Si", "C", "C", "C", "C", "C", "C", "C", "C", "C", "Si", "Si", "Si", "Si", "Si", "Si", "Si", "Si", "Si", "C", "C", "C", "C", "C", "C", "C", "C", "C", "Si", "Si", "Si", "Si", "Si", "Si", "Si", "Si", "Si", "C", "C", "C", "C", "C", "C", "C", "C", "C", "Si", "Si", "Si", "Si", "Si", "Si", "Si", "Si", "Si", "C", "C", "C", "C", "C", "C", "C", "C", "C", "Si", "Si", "Si", "Si", "Si", "Si", "Si", "Si", "Si", "Gd", "Gd", "Gd", "Gd", "Gd", "Gd", "Gd", "B", "B", "B", "B", "B", "B", "B", "B", "B", "B", "B", "B", "B", "B", "Gd", "Gd", "Gd", "Gd", "Gd", "Gd", "Gd", "B", "B", "B", "B", "B", "B", "B", "B", "B", "B", "B", "B", "B", "B", "Gd", "Gd", "Gd", "Gd", "Gd", "Gd", "Gd"], "cartesian_positions_angstrom": [[6.062, 3.092, -14.333], [0.08, 4.213, -14.327], [4.692, 1.549, -14.324], [1.437, 0.461, -14.325], [8.665, 0.87, -14.318], [-1.206, 2.712, -14.314], [2.131, 3.829, -14.312], [-0.575, 6.154, -14.306], [-2.549, 6.534, -14.302], [2.767, 1.953, -14.298], [5.374, 5.044, -14.297], [0.726, 7.645, -14.295], [3.431, 5.382, -14.293], [2.722, 7.283, -14.288], [1.407, 5.678, -12.563], [6.617, 1.177, -12.507], [4.691, 7.052, -12.5], [-1.878, 4.62, -12.49], [4.179, 3.455, -12.475], [0.834, 2.375, -12.447], [3.329, 0.017, -12.378], [1.528, 0.851, -10.49], [4.639, 0.922, -10.467], [6.142, 3.547, -10.451], [-1.514, 6.214, -10.455], [-0.018, 3.572, -10.433], [3.022, 3.575, -10.39], [7.717, 0.866, -10.384], [4.61, 6.179, -10.325], [1.552, 6.238, -10.302], [3.061, 1.79, -9.828], [-3.065, 7.074, -9.791], [0.025, 7.113, -9.789], [-0.015, 1.757, -9.772], [3.079, 7.094, -9.753], [6.154, 1.794, -9.758], [1.52, 4.454, -9.754], [4.607, 4.442, -9.752], [-1.532, 4.439, -9.74], [3.072, 1.769, -7.906], [-3.071, 7.105, -7.881], [0.01, 1.779, -7.874], [-0.01, 7.119, -7.877], [6.156, 1.776, -7.866], [-1.545, 4.442, -7.858], [4.61, 4.424, -7.854], [1.527, 4.442, -7.853], [3.084, 7.106, -7.847], [3.073, 0.003, -7.251], [1.544, 2.665, -7.247], [0.004, -0.002, -7.242], [4.607, 2.653, -7.244], [1.54, 7.989, -7.241], [-0.003, 5.34, -7.239], [-1.534, 2.661, -7.239], [6.144, 5.331, -7.24], [3.072, 5.328, -7.234], [0.003, 0.001, -5.343], [7.692, 2.664, -5.344], [6.15, 5.329, -5.343], [-1.541, 7.996, -5.348], [1.54, 2.663, -5.347], [-0.004, 5.333, -5.342], [1.536, 7.993, -5.343], [4.611, 2.659, -5.346], [3.075, 5.328, -5.338], [3.077, 7.106, -4.724], [6.152, 1.774, -4.723], [4.612, 4.438, -4.723], [-3.076, 7.106, -4.723], [0.003, 1.776, -4.723], [-1.54, 4.442, -4.723], [-0.003, 7.108, -4.723], [3.075, 1.775, -4.722], [1.537, 4.441, -4.724], [3.077, 7.105, -2.831], [6.153, 1.776, -2.831], [4.615, 4.441, -2.831], [-3.077, 7.105, -2.831], [0.0, 1.776, -2.831], [-1.538, 4.441, -2.831], [0.0, 7.105, -2.831], [3.077, 1.776, -2.831], [1.538, 4.441, -2.831], [1.538, 6.217, -2.204], [4.615, 0.888, -2.204], [3.077, 3.553, -2.204], [4.615, 6.217, -2.204], [7.692, 0.888, -2.204], [6.153, 3.553, -2.204], [-1.538, 6.217, -2.204], [1.538, 0.888, -2.204], [0.0, 3.553, -2.204], [1.538, 6.217, -0.317], [4.615, 0.888, -0.317], [3.077, 3.553, -0.317], [4.615, 6.217, -0.317], [7.692, 0.888, -0.317], [6.153, 3.553, -0.317], [-1.538, 6.217, -0.317], [1.538, 0.888, -0.317], [0.0, 3.553, -0.317], [0.0, 0.0, 0.314], [7.692, 2.664, 0.314], [6.153, 5.329, 0.314], [-1.538, 7.993, 0.314], [1.538, 2.664, 0.314], [0.0, 5.329, 0.314], [1.538, 7.993, 0.314], [4.615, 2.664, 0.314], [3.077, 5.329, 0.314], [0.0, 0.0, 2.206], [7.692, 2.664, 2.206], [6.153, 5.329, 2.206], [-1.538, 7.993, 2.206], [1.538, 2.664, 2.206], [0.0, 5.329, 2.206], [1.538, 7.993, 2.206], [4.615, 2.664, 2.206], [3.077, 5.329, 2.206], [1.538, 6.217, 2.831], [4.615, 0.888, 2.831], [3.077, 3.553, 2.831], [4.615, 6.217, 2.831], [7.692, 0.888, 2.831], [6.153, 3.553, 2.831], [-1.538, 6.217, 2.831], [1.538, 0.888, 2.831], [0.0, 3.553, 2.831], [1.531, 6.217, 4.721], [4.617, 0.888, 4.721], [3.077, 3.553, 4.726], [4.614, 6.219, 4.721], [7.692, 0.889, 4.715], [6.157, 3.56, 4.721], [-1.538, 6.217, 4.722], [1.542, 0.883, 4.721], [-0.001, 3.552, 4.721], [3.07, 7.105, 5.339], [6.156, 1.782, 5.34], [4.618, 4.445, 5.35], [-3.075, 7.099, 5.354], [0.004, 1.772, 5.34], [-1.534, 4.446, 5.356], [-0.006, 7.107, 5.355], [3.079, 1.773, 5.35], [1.534, 4.442, 5.35], [3.058, 7.103, 7.221], [0.012, 1.763, 7.223], [6.162, 1.795, 7.222], [3.081, 1.77, 7.24], [4.618, 4.449, 7.24], [1.53, 4.441, 7.24], [-3.076, 7.088, 7.253], [-0.015, 7.114, 7.254], [-1.524, 4.45, 7.256], [4.601, 7.972, 7.842], [6.141, 0.024, 7.843], [-1.512, 2.665, 7.848], [4.617, 2.674, 7.859], [1.546, 2.661, 7.86], [3.068, 5.327, 7.86], [-1.558, 7.997, 7.899], [6.159, 5.311, 7.901], [0.012, 5.345, 7.901], [4.574, 7.926, 9.725], [6.112, 0.068, 9.727], [-1.461, 2.664, 9.737], [4.621, 2.689, 9.747], [3.049, 5.324, 9.749], [1.555, 2.648, 9.75], [-1.602, 7.999, 9.834], [6.173, 5.273, 9.839], [0.031, 5.377, 9.837], [2.976, 7.112, 10.356], [0.047, 1.685, 10.361], [6.204, 1.858, 10.363], [3.106, 1.802, 10.441], [1.546, 4.404, 10.445], [4.571, 4.449, 10.448], [-3.154, 7.046, 10.447], [-0.019, 7.197, 10.445], [-1.455, 4.41, 10.452], [0.419, 5.772, 13.025], [6.293, 4.732, 13.025], [2.447, 0.166, 13.028], [3.055, 3.556, 13.128], [5.642, 1.162, 13.15], [-0.333, 2.506, 13.145], [3.827, 7.002, 13.154], [7.666, 0.889, 14.908], [0.449, 0.55, 14.908], [6.959, 2.805, 14.91], [-1.561, 6.22, 14.907], [1.076, 3.947, 14.911], [1.751, 7.316, 14.911], [1.722, 2.027, 14.911], [4.386, 5.07, 14.912], [5.043, 3.171, 14.912], [2.393, 5.47, 14.912], [3.701, 1.648, 14.914], [-3.494, 6.611, 14.913], [-0.256, 7.695, 14.914], [-0.935, 4.35, 14.916], [6.345, 4.701, 16.823], [0.416, 5.833, 16.824], [2.398, 0.132, 16.822], [-0.249, 2.421, 16.822], [3.721, 6.984, 16.824], [5.686, 1.262, 16.824], [3.054, 3.556, 16.827], [4.373, 5.084, 18.714], [-1.558, 6.219, 18.714], [0.419, 0.516, 18.709], [7.007, 2.794, 18.712], [1.738, 7.358, 18.715], [3.714, 1.652, 18.712], [1.082, 3.937, 18.714], [5.035, 3.172, 18.711], [-0.905, 4.318, 18.714], [-3.54, 6.604, 18.713], [7.668, 0.895, 18.711], [2.398, 5.462, 18.715], [-0.243, 7.736, 18.715], [1.738, 2.035, 18.712], [6.346, 4.701, 20.608], [0.417, 5.83, 20.611], [2.391, 0.128, 20.607], [-0.236, 2.417, 20.604], [3.712, 6.994, 20.609], [5.685, 1.266, 20.607], [3.065, 3.555, 20.608]]}, "structure_relaxed_in_r2scan": {"lattice_angstrom": [[9.23, 0.0, 0.0], [-4.615, 7.993, 0.0], [-1.034, 0.062, 36.979]], "species": ["B", "B", "B", "B", "B", "B", "B", "B", "B", "B", "B", "B", "B", "B", "Gd", "Gd", "Gd", "Gd", "Gd", "Gd", "Gd", "C", "C", "C", "C", "C", "C", "C", "C", "C", "Si", "Si", "Si", "Si", "Si", "Si", "Si", "Si", "Si", "C", "C", "C", "C", "C", "C", "C", "C", "C", "Si", "Si", "Si", "Si", "Si", "Si", "Si", "Si", "Si", "C", "C", "C", "C", "C", "C", "C", "C", "C", "Si", "Si", "Si", "Si", "Si", "Si", "Si", "Si", "Si", "C", "C", "C", "C", "C", "C", "C", "C", "C", "Si", "Si", "Si", "Si", "Si", "Si", "Si", "Si", "Si", "C", "C", "C", "C", "C", "C", "C", "C", "C", "Si", "Si", "Si", "Si", "Si", "Si", "Si", "Si", "Si", "C", "C", "C", "C", "C", "C", "C", "C", "C", "Si", "Si", "Si", "Si", "Si", "Si", "Si", "Si", "Si", "C", "C", "C", "C", "C", "C", "C", "C", "C", "Si", "Si", "Si", "Si", "Si", "Si", "Si", "Si", "Si", "C", "C", "C", "C", "C", "C", "C", "C", "C", "Si", "Si", "Si", "Si", "Si", "Si", "Si", "Si", "Si", "C", "C", "C", "C", "C", "C", "C", "C", "C", "Si", "Si", "Si", "Si", "Si", "Si", "Si", "Si", "Si", "Gd", "Gd", "Gd", "Gd", "Gd", "Gd", "Gd", "B", "B", "B", "B", "B", "B", "B", "B", "B", "B", "B", "B", "B", "B", "Gd", "Gd", "Gd", "Gd", "Gd", "Gd", "Gd", "B", "B", "B", "B", "B", "B", "B", "B", "B", "B", "B", "B", "B", "B", "Gd", "Gd", "Gd", "Gd", "Gd", "Gd", "Gd"], "cartesian_positions_angstrom": [[6.124, 3.113, -14.37], [0.081, 4.24, -14.358], [4.678, 1.521, -14.372], [1.467, 0.5, -14.371], [8.699, 0.942, -14.363], [-1.168, 2.727, -14.338], [2.216, 3.827, -14.352], [-0.548, 6.193, -14.334], [-2.545, 6.551, -14.341], [2.808, 1.962, -14.336], [5.406, 5.087, -14.344], [0.7, 7.678, -14.346], [3.497, 5.36, -14.33], [2.747, 7.33, -14.305], [1.476, 5.713, -12.597], [6.618, 1.2, -12.515], [4.688, 7.088, -12.515], [-1.831, 4.626, -12.487], [4.232, 3.465, -12.477], [0.885, 2.418, -12.422], [3.319, 0.01, -12.319], [1.529, 0.844, -10.497], [4.647, 0.924, -10.463], [6.135, 3.54, -10.458], [-1.529, 6.216, -10.445], [-0.038, 3.582, -10.43], [2.993, 3.562, -10.405], [7.73, 0.857, -10.387], [4.602, 6.172, -10.331], [1.541, 6.233, -10.294], [3.061, 1.788, -9.819], [-3.082, 7.07, -9.782], [0.025, 7.103, -9.774], [-0.022, 1.758, -9.77], [3.072, 7.086, -9.748], [6.16, 1.794, -9.752], [1.503, 4.459, -9.745], [4.593, 4.44, -9.755], [-1.548, 4.438, -9.731], [3.068, 1.765, -7.897], [-3.079, 7.102, -7.875], [0.011, 1.778, -7.874], [-0.015, 7.117, -7.868], [6.159, 1.769, -7.866], [-1.554, 4.442, -7.856], [4.6, 4.416, -7.86], [1.521, 4.438, -7.848], [3.08, 7.104, -7.843], [3.068, -0.001, -7.245], [1.54, 2.665, -7.243], [-0.001, -0.005, -7.241], [4.606, 2.649, -7.246], [1.538, 7.985, -7.239], [-0.007, 5.337, -7.237], [-1.535, 2.66, -7.239], [6.135, 5.326, -7.241], [3.065, 5.326, -7.236], [0.001, 0.002, -5.342], [7.692, 2.663, -5.344], [6.146, 5.328, -5.344], [-1.544, 7.994, -5.345], [1.54, 2.661, -5.344], [-0.007, 5.332, -5.341], [1.534, 7.992, -5.342], [4.611, 2.656, -5.346], [3.074, 5.326, -5.339], [3.075, 7.104, -4.723], [6.151, 1.772, -4.722], [4.61, 4.436, -4.722], [-3.079, 7.106, -4.721], [0.002, 1.775, -4.721], [-1.543, 4.441, -4.722], [-0.005, 7.107, -4.721], [3.074, 1.773, -4.72], [1.535, 4.439, -4.723], [3.077, 7.105, -2.831], [6.153, 1.776, -2.831], [4.615, 4.441, -2.831], [-3.077, 7.105, -2.831], [0.0, 1.776, -2.831], [-1.538, 4.441, -2.831], [0.0, 7.105, -2.831], [3.077, 1.776, -2.831], [1.538, 4.441, -2.831], [1.538, 6.217, -2.204], [4.615, 0.888, -2.204], [3.077, 3.553, -2.204], [4.615, 6.217, -2.204], [7.692, 0.888, -2.204], [6.153, 3.553, -2.204], [-1.538, 6.217, -2.204], [1.538, 0.888, -2.204], [0.0, 3.553, -2.204], [1.538, 6.217, -0.317], [4.615, 0.888, -0.317], [3.077, 3.553, -0.317], [4.615, 6.217, -0.317], [7.692, 0.888, -0.317], [6.153, 3.553, -0.317], [-1.538, 6.217, -0.317], [1.538, 0.888, -0.317], [0.0, 3.553, -0.317], [0.0, 0.0, 0.314], [7.692, 2.664, 0.314], [6.153, 5.329, 0.314], [-1.538, 7.993, 0.314], [1.538, 2.664, 0.314], [0.0, 5.329, 0.314], [1.538, 7.993, 0.314], [4.615, 2.664, 0.314], [3.077, 5.329, 0.314], [0.0, 0.0, 2.206], [7.692, 2.664, 2.206], [6.153, 5.329, 2.206], [-1.538, 7.993, 2.206], [1.538, 2.664, 2.206], [0.0, 5.329, 2.206], [1.538, 7.993, 2.206], [4.615, 2.664, 2.206], [3.077, 5.329, 2.206], [1.538, 6.217, 2.831], [4.615, 0.888, 2.831], [3.077, 3.553, 2.831], [4.615, 6.217, 2.831], [7.692, 0.888, 2.831], [6.153, 3.553, 2.831], [-1.538, 6.217, 2.831], [1.538, 0.888, 2.831], [0.0, 3.553, 2.831], [1.528, 6.215, 4.719], [4.619, 0.89, 4.72], [3.076, 3.551, 4.725], [4.61, 6.217, 4.72], [7.692, 0.886, 4.715], [6.157, 3.56, 4.719], [-1.539, 6.216, 4.721], [1.543, 0.879, 4.72], [-0.001, 3.546, 4.721], [3.065, 7.103, 5.338], [6.16, 1.785, 5.338], [4.618, 4.443, 5.346], [-3.078, 7.095, 5.353], [0.005, 1.764, 5.339], [-1.532, 4.443, 5.353], [-0.009, 7.109, 5.351], [3.079, 1.77, 5.346], [1.532, 4.439, 5.345], [3.048, 7.099, 7.221], [0.015, 1.748, 7.224], [6.169, 1.798, 7.22], [3.081, 1.766, 7.232], [4.619, 4.443, 7.234], [1.528, 4.436, 7.233], [-3.083, 7.078, 7.254], [-0.02, 7.118, 7.249], [-1.517, 4.446, 7.254], [4.593, 7.953, 7.85], [6.131, 0.03, 7.843], [-1.496, 2.663, 7.851], [4.617, 2.668, 7.852], [1.547, 2.655, 7.854], [3.067, 5.318, 7.852], [-1.571, 7.994, 7.893], [6.164, 5.296, 7.896], [0.017, 5.353, 7.892], [4.558, 7.891, 9.735], [6.095, 0.086, 9.722], [-1.426, 2.665, 9.738], [4.63, 2.681, 9.733], [3.046, 5.312, 9.736], [1.558, 2.638, 9.738], [-1.621, 7.996, 9.822], [6.185, 5.253, 9.829], [0.039, 5.395, 9.824], [2.929, 7.098, 10.367], [0.071, 1.646, 10.373], [6.233, 1.882, 10.373], [3.11, 1.799, 10.435], [1.538, 4.399, 10.43], [4.575, 4.439, 10.434], [-3.158, 7.016, 10.442], [-0.038, 7.219, 10.436], [-1.428, 4.415, 10.441], [0.416, 5.75, 12.948], [6.273, 4.785, 12.944], [2.49, 0.172, 12.95], [3.057, 3.555, 13.041], [5.654, 1.151, 13.101], [-0.371, 2.528, 13.071], [3.861, 7.038, 13.088], [7.672, 0.891, 14.875], [0.487, 0.566, 14.915], [6.936, 2.86, 14.897], [-1.546, 6.233, 14.879], [1.089, 3.919, 14.905], [1.752, 7.287, 14.908], [1.701, 2.04, 14.886], [4.351, 5.07, 14.913], [5.041, 3.186, 14.901], [2.408, 5.486, 14.888], [3.718, 1.681, 14.911], [-3.467, 6.665, 14.911], [-0.24, 7.667, 14.921], [-0.976, 4.366, 14.921], [6.34, 4.718, 16.84], [0.418, 5.828, 16.844], [2.411, 0.144, 16.842], [-0.257, 2.438, 16.844], [3.73, 6.995, 16.836], [5.684, 1.265, 16.84], [3.058, 3.567, 16.848], [4.381, 5.095, 18.77], [-1.558, 6.228, 18.774], [0.425, 0.527, 18.764], [6.999, 2.794, 18.763], [1.745, 7.356, 18.772], [3.718, 1.651, 18.762], [1.082, 3.94, 18.766], [5.042, 3.182, 18.764], [-0.907, 4.328, 18.77], [-3.539, 6.615, 18.773], [7.657, 0.908, 18.764], [2.398, 5.482, 18.768], [-0.25, 7.74, 18.768], [1.733, 2.045, 18.766], [6.347, 4.71, 20.677], [0.416, 5.832, 20.688], [2.382, 0.134, 20.676], [-0.227, 2.432, 20.673], [3.713, 7.01, 20.683], [5.68, 1.274, 20.682], [3.075, 3.554, 20.678]]}}, {"contact_face": "(10-10)", "contact_strains_percent": [5.6, -5.0], "area_angstrom2": 65.6, "formula": "C73B43Gd25Si72", "electron_barrier_eV": 0.9, "hole_barrier_eV": 2.01, "interface_energy_J_per_m2": 1.79, "rough_electron_barrier_at_the_opposite_face_eV": 2.14, "k_mesh": [4, 4, 1], "largest_force_eV_per_angstrom": 0.036, "relaxation_settled": true, "thickest_mixed_layer_angstrom": 0.3, "contact_atoms": 68, "contact_atoms_over_3.6_angstrom_from_the_semiconductors": 52, "structure_from_the_learned_potential": {"lattice_angstrom": [[-1.538, 7.993, 0.0], [-7.692, -2.664, 0.0], [2.706, -2.242, 37.091]], "species": ["Gd", "Gd", "Gd", "Gd", "Gd", "B", "B", "B", "B", "B", "B", "B", "B", "B", "B", "Gd", "Gd", "Gd", "Gd", "Gd", "C", "C", "C", "C", "C", "C", "C", "C", "Si", "Si", "Si", "Si", "Si", "Si", "Si", "Si", "C", "C", "C", "C", "C", "C", "C", "C", "Si", "Si", "Si", "Si", "Si", "Si", "Si", "Si", "C", "C", "C", "C", "C", "C", "C", "C", "Si", "Si", "Si", "Si", "Si", "Si", "Si", "Si", "C", "C", "C", "C", "C", "C", "C", "C", "Si", "Si", "Si", "Si", "Si", "Si", "Si", "Si", "C", "C", "C", "C", "C", "C", "C", "C", "Si", "Si", "Si", "Si", "Si", "Si", "Si", "Si", "C", "C", "C", "C", "C", "C", "C", "C", "Si", "Si", "Si", "Si", "Si", "Si", "Si", "Si", "C", "C", "C", "C", "C", "C", "C", "C", "Si", "Si", "Si", "Si", "Si", "Si", "Si", "Si", "C", "C", "C", "C", "C", "C", "C", "C", "Si", "Si", "Si", "Si", "Si", "Si", "Si", "Si", "C", "C", "C", "C", "C", "C", "C", "C", "Si", "Si", "Si", "Si", "Si", "Si", "Si", "Si", "B", "B", "B", "C", "Gd", "Gd", "Gd", "Gd", "Gd", "B", "B", "B", "B", "B", "B", "B", "B", "B", "B", "Gd", "Gd", "Gd", "Gd", "Gd", "B", "B", "B", "B", "B", "B", "B", "B", "B", "B", "Gd", "Gd", "Gd", "Gd", "Gd", "B", "B", "B", "B", "B", "B", "B", "B", "B", "B"], "cartesian_positions_angstrom": [[-1.956, 1.0, -15.511], [-1.341, 6.335, -15.506], [-4.1, 3.673, -15.502], [-6.883, 1.016, -15.498], [-6.259, 6.349, -15.499], [-6.562, 3.68, -14.559], [-4.42, 1.001, -14.545], [-7.177, -1.65, -14.535], [-3.803, 6.323, -14.499], [-1.643, 3.67, -14.486], [-7.648, 4.995, -13.811], [-0.576, 2.317, -13.816], [-2.714, 5.006, -13.803], [-5.488, 2.344, -13.79], [-3.327, -0.318, -13.787], [-2.344, 7.677, -12.42], [-3.021, 2.238, -12.418], [-5.248, 4.999, -12.395], [-7.889, 2.479, -12.341], [-5.847, -0.197, -12.33], [-7.665, 0.912, -10.451], [-1.539, 6.232, -10.442], [-6.168, 3.585, -10.432], [-6.151, -1.739, -10.42], [-4.588, 0.882, -10.411], [-1.579, 0.875, -10.4], [-4.601, 6.17, -10.343], [-3.102, 3.506, -10.337], [-7.719, -0.867, -9.851], [-7.692, 4.483, -9.834], [-6.118, 1.807, -9.83], [-1.57, 4.433, -9.82], [-4.578, -0.899, -9.78], [-3.102, 7.071, -9.75], [-4.609, 4.395, -9.719], [-3.09, 1.725, -9.696], [-7.697, -0.88, -7.902], [-7.696, 4.451, -7.893], [-1.536, 4.443, -7.889], [-6.151, 1.783, -7.889], [-4.616, -0.888, -7.861], [-3.073, 7.101, -7.848], [-4.623, 4.43, -7.826], [-3.08, 1.764, -7.815], [-7.69, 2.674, -7.274], [-6.16, 0.006, -7.27], [-7.687, -2.653, -7.262], [-1.531, 2.668, -7.251], [-6.166, 5.329, -7.244], [-3.072, 5.321, -7.239], [-4.625, 2.654, -7.224], [-3.079, -0.015, -7.222], [-6.157, 0.002, -5.354], [-7.693, 2.667, -5.356], [-3.077, -0.006, -5.329], [-4.619, 2.66, -5.329], [-6.158, 5.329, -5.34], [-0.0, 0.004, -5.35], [-1.537, 2.667, -5.345], [-3.074, 5.326, -5.339], [-7.691, -0.886, -4.729], [-1.534, 4.442, -4.728], [-4.621, -0.888, -4.726], [-6.159, 1.775, -4.728], [-7.695, 4.441, -4.73], [-3.073, 7.104, -4.725], [-3.076, 1.776, -4.724], [-4.618, 4.441, -4.725], [-7.692, -0.888, -2.831], [-1.538, 4.441, -2.831], [-4.615, -0.888, -2.831], [-6.153, 1.776, -2.831], [-7.692, 4.441, -2.831], [-3.077, 7.105, -2.831], [-3.077, 1.776, -2.831], [-4.615, 4.441, -2.831], [-1.538, 0.888, -2.204], [-3.077, 3.553, -2.204], [-6.153, -1.776, -2.204], [-7.692, 0.888, -2.204], [-1.538, 6.217, -2.204], [-4.615, 6.217, -2.204], [-4.615, 0.888, -2.204], [-6.153, 3.553, -2.204], [-1.538, 0.888, -0.317], [-3.077, 3.553, -0.317], [-6.153, -1.776, -0.317], [-7.692, 0.888, -0.317], [-1.538, 6.217, -0.317], [-4.615, 6.217, -0.317], [-4.615, 0.888, -0.317], [-6.153, 3.553, -0.317], [-6.153, 0.0, 0.314], [-7.692, 2.664, 0.314], [-3.077, 0.0, 0.314], [-4.615, 2.664, 0.314], [-6.153, 5.329, 0.314], [0.0, 0.0, 0.314], [-1.538, 2.664, 0.314], [-3.077, 5.329, 0.314], [-6.153, 0.0, 2.206], [-7.692, 2.664, 2.206], [-3.077, 0.0, 2.206], [-4.615, 2.664, 2.206], [-6.153, 5.329, 2.206], [0.0, 0.0, 2.206], [-1.538, 2.664, 2.206], [-3.077, 5.329, 2.206], [-1.538, 0.888, 2.831], [-3.077, 3.553, 2.831], [-6.153, -1.776, 2.831], [-7.692, 0.888, 2.831], [-1.538, 6.217, 2.831], [-4.615, 6.217, 2.831], [-4.615, 0.888, 2.831], [-6.153, 3.553, 2.831], [-1.522, 0.887, 4.722], [-3.068, 3.551, 4.714], [-6.156, -1.774, 4.742], [-7.697, 0.876, 4.724], [-1.541, 6.212, 4.729], [-4.612, 6.232, 4.716], [-4.615, 0.896, 4.723], [-6.169, 3.552, 4.719], [-7.691, -0.889, 5.383], [-1.531, 4.434, 5.356], [-4.614, -0.878, 5.35], [-6.172, 1.77, 5.337], [-7.708, 4.44, 5.366], [-3.069, 7.114, 5.355], [-3.056, 1.77, 5.33], [-4.617, 4.447, 5.295], [-4.615, 4.444, 7.144], [-3.043, 1.763, 7.213], [-6.183, 1.766, 7.226], [-4.613, -0.88, 7.25], [-3.063, 7.12, 7.259], [-1.525, 4.441, 7.264], [-7.72, 4.447, 7.283], [-7.696, -0.876, 7.321], [-4.609, 2.657, 7.7], [-6.14, 5.313, 7.809], [-3.09, 5.324, 7.802], [-3.065, -0.005, 7.875], [-6.14, 0.006, 7.912], [-7.69, 2.677, 7.921], [-1.554, 2.683, 7.928], [-0.016, 0.025, 7.969], [-4.588, 2.623, 9.498], [-6.1, 5.26, 9.664], [-3.119, 5.306, 9.65], [-6.108, 0.01, 9.87], [-3.064, -0.032, 9.82], [-7.663, 2.712, 9.902], [-1.598, 2.733, 9.904], [-0.033, 0.077, 9.966], [-4.602, 4.282, 10.288], [-6.02, 1.858, 10.362], [-3.196, 1.765, 10.35], [-4.57, -1.042, 10.376], [-3.075, 6.973, 10.452], [-1.608, 4.583, 10.469], [-7.633, 4.574, 10.492], [-7.708, -0.684, 10.605], [-4.879, 2.81, 12.074], [-2.185, 5.513, 12.253], [-7.144, 5.284, 12.334], [-7.701, -0.123, 12.395], [-7.402, 2.697, 12.827], [-5.256, 0.128, 12.843], [-2.379, 2.889, 12.888], [-0.348, 0.09, 12.906], [-4.675, 5.47, 12.976], [-4.914, 2.783, 13.892], [-7.642, -0.026, 13.955], [-2.177, 5.455, 13.954], [-7.123, 5.377, 13.979], [-2.792, 0.105, 14.111], [-3.827, 1.412, 14.875], [-6.006, 4.075, 14.915], [-3.262, 6.809, 14.938], [-1.097, 4.117, 14.919], [-6.64, -1.247, 14.954], [-6.308, 1.43, 15.806], [-8.473, 4.09, 15.838], [-3.556, 4.091, 15.831], [-1.408, 1.431, 15.865], [-4.179, -1.234, 15.845], [-3.868, 1.441, 16.797], [-6.007, 4.067, 16.785], [-1.086, 4.102, 16.779], [-6.629, -1.237, 16.798], [-3.247, 6.761, 16.808], [-4.938, 2.762, 17.752], [-7.096, 5.428, 17.763], [-2.17, 5.433, 17.759], [-7.705, 0.105, 17.757], [-2.787, 0.099, 17.766], [-7.398, 2.762, 18.701], [-0.324, 0.098, 18.709], [-4.632, 5.427, 18.704], [-2.48, 2.766, 18.704], [-5.247, 0.104, 18.704], [-4.937, 2.764, 19.648], [-7.09, 5.427, 19.647], [-2.168, 5.422, 19.647], [-7.708, 0.102, 19.646], [-2.786, 0.099, 19.651], [-6.012, 4.101, 20.583], [-6.628, -1.23, 20.575], [-3.252, 6.761, 20.59], [-1.094, 4.094, 20.576], [-3.859, 1.436, 20.59]]}, "structure_relaxed_in_r2scan": {"lattice_angstrom": [[-1.538, 7.993, 0.0], [-7.692, -2.664, 0.0], [2.685, -2.272, 37.168]], "species": ["Gd", "Gd", "Gd", "Gd", "Gd", "B", "B", "B", "B", "B", "B", "B", "B", "B", "B", "Gd", "Gd", "Gd", "Gd", "Gd", "C", "C", "C", "C", "C", "C", "C", "C", "Si", "Si", "Si", "Si", "Si", "Si", "Si", "Si", "C", "C", "C", "C", "C", "C", "C", "C", "Si", "Si", "Si", "Si", "Si", "Si", "Si", "Si", "C", "C", "C", "C", "C", "C", "C", "C", "Si", "Si", "Si", "Si", "Si", "Si", "Si", "Si", "C", "C", "C", "C", "C", "C", "C", "C", "Si", "Si", "Si", "Si", "Si", "Si", "Si", "Si", "C", "C", "C", "C", "C", "C", "C", "C", "Si", "Si", "Si", "Si", "Si", "Si", "Si", "Si", "C", "C", "C", "C", "C", "C", "C", "C", "Si", "Si", "Si", "Si", "Si", "Si", "Si", "Si", "C", "C", "C", "C", "C", "C", "C", "C", "Si", "Si", "Si", "Si", "Si", "Si", "Si", "Si", "C", "C", "C", "C", "C", "C", "C", "C", "Si", "Si", "Si", "Si", "Si", "Si", "Si", "Si", "C", "C", "C", "C", "C", "C", "C", "C", "Si", "Si", "Si", "Si", "Si", "Si", "Si", "Si", "B", "B", "B", "C", "Gd", "Gd", "Gd", "Gd", "Gd", "B", "B", "B", "B", "B", "B", "B", "B", "B", "B", "Gd", "Gd", "Gd", "Gd", "Gd", "B", "B", "B", "B", "B", "B", "B", "B", "B", "B", "Gd", "Gd", "Gd", "Gd", "Gd", "B", "B", "B", "B", "B", "B", "B", "B", "B", "B"], "cartesian_positions_angstrom": [[-1.951, 1.007, -15.524], [-1.338, 6.348, -15.516], [-4.087, 3.684, -15.522], [-6.885, 1.031, -15.509], [-6.254, 6.36, -15.521], [-6.56, 3.694, -14.614], [-4.419, 1.015, -14.595], [-7.175, -1.635, -14.573], [-3.8, 6.338, -14.537], [-1.637, 3.69, -14.505], [-7.64, 5.039, -13.866], [-0.59, 2.344, -13.85], [-2.726, 5.006, -13.833], [-5.466, 2.371, -13.861], [-3.327, -0.324, -13.838], [-2.337, 7.662, -12.374], [-3.032, 2.221, -12.399], [-5.26, 4.994, -12.372], [-7.853, 2.5, -12.256], [-5.892, -0.213, -12.275], [-7.661, 0.887, -10.449], [-1.54, 6.222, -10.429], [-6.167, 3.562, -10.439], [-6.148, -1.773, -10.429], [-4.589, 0.88, -10.422], [-1.582, 0.885, -10.394], [-4.59, 6.18, -10.35], [-3.108, 3.519, -10.345], [-7.719, -0.884, -9.822], [-7.689, 4.463, -9.803], [-6.114, 1.793, -9.8], [-1.58, 4.422, -9.802], [-4.566, -0.903, -9.772], [-3.109, 7.071, -9.73], [-4.605, 4.397, -9.708], [-3.097, 1.73, -9.684], [-7.692, -0.886, -7.892], [-7.693, 4.445, -7.88], [-1.532, 4.438, -7.886], [-6.151, 1.78, -7.88], [-4.616, -0.889, -7.864], [-3.07, 7.103, -7.845], [-4.625, 4.433, -7.829], [-3.081, 1.768, -7.817], [-7.69, 2.669, -7.262], [-6.157, 0.002, -7.26], [-7.684, -2.658, -7.251], [-1.529, 2.665, -7.246], [-6.164, 5.329, -7.238], [-3.071, 5.322, -7.239], [-4.625, 2.658, -7.22], [-3.078, -0.012, -7.222], [-6.155, 0.001, -5.35], [-7.692, 2.666, -5.351], [-3.077, -0.006, -5.331], [-4.618, 2.661, -5.329], [-6.156, 5.329, -5.339], [0.002, 0.003, -5.346], [-1.535, 2.665, -5.344], [-3.073, 5.325, -5.34], [-7.69, -0.888, -4.726], [-1.534, 4.44, -4.725], [-4.62, -0.889, -4.723], [-6.158, 1.774, -4.724], [-7.693, 4.44, -4.726], [-3.072, 7.104, -4.724], [-3.075, 1.775, -4.723], [-4.617, 4.44, -4.723], [-7.692, -0.888, -2.831], [-1.538, 4.441, -2.831], [-4.615, -0.888, -2.831], [-6.153, 1.776, -2.831], [-7.692, 4.441, -2.831], [-3.077, 7.105, -2.831], [-3.077, 1.776, -2.831], [-4.615, 4.441, -2.831], [-1.538, 0.888, -2.204], [-3.077, 3.553, -2.204], [-6.153, -1.776, -2.204], [-7.692, 0.888, -2.204], [-1.538, 6.217, -2.204], [-4.615, 6.217, -2.204], [-4.615, 0.888, -2.204], [-6.153, 3.553, -2.204], [-1.538, 0.888, -0.317], [-3.077, 3.553, -0.317], [-6.153, -1.776, -0.317], [-7.692, 0.888, -0.317], [-1.538, 6.217, -0.317], [-4.615, 6.217, -0.317], [-4.615, 0.888, -0.317], [-6.153, 3.553, -0.317], [-6.153, 0.0, 0.314], [-7.692, 2.664, 0.314], [-3.077, 0.0, 0.314], [-4.615, 2.664, 0.314], [-6.153, 5.329, 0.314], [0.0, 0.0, 0.314], [-1.538, 2.664, 0.314], [-3.077, 5.329, 0.314], [-6.153, 0.0, 2.206], [-7.692, 2.664, 2.206], [-3.077, 0.0, 2.206], [-4.615, 2.664, 2.206], [-6.153, 5.329, 2.206], [0.0, 0.0, 2.206], [-1.538, 2.664, 2.206], [-3.077, 5.329, 2.206], [-1.538, 0.888, 2.831], [-3.077, 3.553, 2.831], [-6.153, -1.776, 2.831], [-7.692, 0.888, 2.831], [-1.538, 6.217, 2.831], [-4.615, 6.217, 2.831], [-4.615, 0.888, 2.831], [-6.153, 3.553, 2.831], [-1.52, 0.891, 4.719], [-3.066, 3.556, 4.714], [-6.153, -1.773, 4.742], [-7.693, 0.879, 4.723], [-1.535, 6.215, 4.728], [-4.61, 6.235, 4.716], [-4.612, 0.897, 4.725], [-6.164, 3.555, 4.721], [-7.688, -0.886, 5.38], [-1.526, 4.438, 5.353], [-4.613, -0.876, 5.35], [-6.168, 1.772, 5.336], [-7.703, 4.443, 5.366], [-3.063, 7.117, 5.347], [-3.052, 1.776, 5.325], [-4.613, 4.452, 5.296], [-4.609, 4.45, 7.144], [-3.039, 1.773, 7.202], [-6.174, 1.771, 7.223], [-4.608, -0.878, 7.245], [-3.054, 7.125, 7.243], [-1.519, 4.447, 7.26], [-7.708, 4.45, 7.284], [-7.692, -0.871, 7.318], [-4.602, 2.662, 7.704], [-6.129, 5.318, 7.819], [-3.084, 5.332, 7.794], [-3.057, 0.002, 7.857], [-6.132, 0.011, 7.916], [-7.681, 2.68, 7.923], [-1.551, 2.689, 7.932], [-0.007, 0.03, 7.966], [-4.579, 2.63, 9.497], [-6.086, 5.268, 9.678], [-3.11, 5.313, 9.636], [-6.095, 0.024, 9.86], [-3.04, -0.021, 9.767], [-7.659, 2.714, 9.904], [-1.587, 2.737, 9.906], [-0.011, 0.076, 9.955], [-4.576, 4.283, 10.281], [-6.004, 1.867, 10.368], [-3.196, 1.754, 10.356], [-4.527, -1.012, 10.388], [-3.081, 6.988, 10.429], [-1.614, 4.585, 10.457], [-7.616, 4.565, 10.49], [-7.69, -0.681, 10.599], [-4.919, 2.788, 12.113], [-2.186, 5.481, 12.273], [-7.21, 5.178, 12.387], [-7.677, -0.13, 12.406], [-7.422, 2.622, 12.835], [-5.206, 0.124, 12.847], [-2.397, 2.875, 12.895], [-0.418, 0.091, 12.9], [-4.727, 5.477, 12.949], [-4.932, 2.792, 13.907], [-7.614, -0.086, 13.953], [-2.206, 5.403, 13.966], [-7.164, 5.36, 14.017], [-2.824, 0.08, 14.18], [-3.828, 1.416, 14.942], [-6.03, 4.063, 14.928], [-3.302, 6.797, 14.984], [-1.133, 4.138, 14.953], [-6.656, -1.296, 14.945], [-6.343, 1.418, 15.831], [-8.501, 4.06, 15.881], [-3.587, 4.076, 15.858], [-1.413, 1.423, 15.907], [-4.206, -1.28, 15.876], [-3.892, 1.446, 16.831], [-6.025, 4.052, 16.847], [-1.118, 4.114, 16.845], [-6.649, -1.261, 16.849], [-3.265, 6.745, 16.857], [-4.965, 2.754, 17.808], [-7.123, 5.409, 17.822], [-2.182, 5.403, 17.817], [-7.713, 0.086, 17.818], [-2.798, 0.071, 17.818], [-7.415, 2.75, 18.787], [-0.348, 0.078, 18.785], [-4.647, 5.421, 18.777], [-2.499, 2.736, 18.773], [-5.255, 0.092, 18.76], [-4.956, 2.754, 19.697], [-7.11, 5.421, 19.699], [-2.189, 5.395, 19.693], [-7.718, 0.083, 19.692], [-2.808, 0.076, 19.7], [-6.033, 4.082, 20.658], [-6.641, -1.246, 20.632], [-3.27, 6.74, 20.657], [-1.107, 4.07, 20.642], [-3.882, 1.419, 20.658]]}}], "notes_on_the_results": {"notes": ["the search could add or remove atoms at the chemical potentials given, as if from a reservoir, and the interface energy includes what that gained; had the two crystals been their only source, with pure elements left over, the same cells would give 2.06 J/m², or less if those elements reacted in turn"]}, "run_times": ["structure search with the learned potential PET-MAD, 6 runs (174 to 252 atoms): 867 to 1,492 s each on 16 vCPUs (AMD EPYC, Intel Xeon).", "r²SCAN relaxation in our DFT code, 3 runs (213 to 232 atoms): 629 to 927 s each on 16 vCPUs (Intel Xeon).", "r²SCAN single point in our DFT code, 3 runs (213 to 232 atoms): 662 to 965 s each on 16 vCPUs (Intel Xeon)."]}